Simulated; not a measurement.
{"material": "amorphous Si₈₇Mg₁₃ oxynitride with 43% N", "nominal_atomic_percent": {"Mg": 5.12, "N": 26.06, "O": 34.55, "Si": 34.26}, "how_its_cells_were_made": "The learned potential PET-MAD-S 1.6 cooled 6 melts of about 100 atoms (starting temperature 3700 to 4400 K) at 81 to 97 K/ps, with its pressure corrected to DFT's, to 45% of their starting temperature, and then to 300 K in a few ps. VASP, in r²SCAN+rVV10 without spin, then relaxed each glass's atoms and volume at 0 K. Springs kept the hot anions from pairing. So fast a quench leaves more disorder than a real glass has, and the composition may really crystallise or unmix.", "cell": "Number 4 of 6. One cell's values scatter about the glass's.", "atoms_in_the_cell": {"Mg": 5, "N": 26, "O": 36, "Si": 35}, "structure": {"method": "A learned potential's quench, last relaxed in r²SCAN+rVV10 by our DFT code.", "cubic_cell_side_angstrom": 10.647, "positions_angstrom": {"Mg": [[6.25, 8.48, 5.92], [6.88, 1.53, 2.03], [3.92, 1.12, 4.67], [6.31, 6.7, 10.31], [3.64, 5.53, 0.92]], "N": [[7.72, 3.66, 4.99], [3.45, 7.41, 1.78], [10.6, 2.56, 5.41], [4.99, 8.55, 10.35], [5.09, 8.22, 4.12], [2.26, 9.23, 3.6], [8.25, 6.51, 9.61], [3.12, 1.3, 2.65], [2.9, 10.09, 0.97], [7.12, 3.63, 2.55], [3.17, 6.37, 4.4], [9.73, 4.67, 3.46], [8.6, 1.38, 0.91], [10.26, 10.08, 4.7], [9.19, 1.82, 3.4], [1.03, 7.79, 5.56], [5.92, 0.37, 8.61], [4.95, 3.41, 8.75], [4.89, 6.33, 8.75], [0.38, 1.15, 7.51], [5.9, 1.69, 4.26], [6.59, 2.31, 6.92], [5.51, 0.42, 1.09], [2.63, 8.09, 9.69], [5.32, 4.72, 3.88], [7.42, 8.55, 7.73]], "O": [[7.57, 8.79, 4.33], [3.5, 1.96, 10.56], [9.59, 6.8, 7.18], [9.02, 3.4, 7.4], [7.09, 6.49, 3.03], [2.58, 2.22, 8.12], [4.29, 4.84, 6.44], [5.95, 10.41, 6.06], [1.02, 5.02, 5.24], [1.16, 3.18, 3.09], [7.44, 9.55, 10.29], [6.78, 4.93, 7.33], [3.25, 3.38, 4.49], [0.77, 3.92, 7.73], [8.88, 4.12, 0.21], [9.56, 7.57, 3.58], [7.33, 2.54, 9.56], [10.06, 2.17, 9.6], [1.57, 6.28, 7.75], [2.51, 10.3, 8.35], [2.58, 4.41, 9.58], [0.21, 5.52, 9.83], [4.54, 8.84, 7.52], [3.87, 0.85, 6.69], [8.76, 0.16, 8.51], [0.48, 8.64, 8.04], [9.58, 6.37, 1.27], [5.64, 5.51, 1.06], [0.43, 10.26, 9.88], [8.91, 9.94, 2.44], [8.31, 0.78, 5.65], [0.97, 6.39, 3.03], [1.93, 0.04, 5.77], [6.57, 8.62, 1.78], [0.56, 0.42, 2.11], [3.38, 3.94, 1.84]], "Si": [[7.41, 9.96, 8.73], [4.9, 10.45, 7.37], [6.49, 8.02, 3.25], [10.23, 0.68, 8.95], [7.61, 3.66, 6.67], [0.36, 3.84, 4.33], [9.72, 1.12, 4.89], [6.26, 5.18, 2.5], [2.14, 0.84, 7.29], [3.59, 7.82, 3.42], [8.4, 7.29, 8.19], [6.1, 9.59, 0.55], [6.27, 3.34, 4.11], [9.38, 5.61, 10.5], [1.52, 9.28, 9.12], [9.59, 0.76, 2.07], [5.17, 4.92, 7.83], [10.02, 6.23, 2.8], [1.21, 9.44, 4.97], [9.12, 9.09, 3.8], [1.28, 5.02, 8.74], [6.15, 2.13, 8.55], [0.51, 7.33, 7.11], [1.51, 6.43, 4.57], [6.75, 1.17, 5.66], [10.51, 2.76, 7.13], [2.05, 10.5, 2.4], [2.74, 3.0, 2.91], [3.9, 0.86, 1.05], [3.39, 2.96, 9.28], [3.95, 4.91, 4.85], [8.58, 3.46, 3.49], [3.42, 8.52, 0.55], [4.24, 7.88, 8.9], [8.71, 2.56, 10.43]]}}, "density": {"method": "The volume that VASP's r²SCAN+rVV10 gave after the learned potential's quench.", "known_error": "It was 4% from the measured density (root mean square) in 45 oxide glasses and dense films.", "g_per_cm3": 2.81}, "thermal_conductivity": {"method": "Calculated by the harmonic theory of Allen and Feldman, in r²SCAN+rVV10 without spin, by our plane-wave PAW DFT code. That relaxed the cell's atoms again at its volume, to 0.003 eV/Å, and found its force constants by perturbation theory, at 500 eV and Γ. They were interpolated to 4×4×4 wavevectors, with the long-ranged forces of the Born charges. A mode's diffusivity sums its couplings to the others by the heat flux, and we gave that sum's delta function a Gaussian's standard deviation of 1.6 meV, which is four spacings of the lower half of the modes. The modes have Bose–Einstein statistics, and the structure is frozen at every temperature. Anharmonicity, the long free paths of sound waves, any electrons' heat and a film's interfaces are left out.", "known_error": "It usually reads low, and it failed its check on films. For about 55 bulk oxide glasses at room temperature, it gave a median 0.8 of the measured value, and 0.65 to 1.1 for eight in ten. About a quarter of those were measured as diffusivities, which we multiplied by our own heat capacities. For 19 oxide and nitride films the median was 0.8 too, but that range was 0.5 to 1.6, and it predicted the changes between one laboratory's films no better than assuming none. In–Zn and In–Ga–Zn oxides read 0.45 to 0.75, and no oxide of Hf or Zr could be checked. Other temperatures are nearly unchecked, and the cold values can be much lower still, as Si₃N₄'s was at 100 K.", "at_300_k_w_per_m_k": 1.19, "along_x_y_and_z_at_300_k_w_per_m_k": [1.23, 1.26, 1.08], "by_temperature_w_per_m_k": {"100 K": 0.483, "150 K": 0.747, "200 K": 0.942, "250 K": 1.08, "300 K": 1.19, "400 K": 1.34, "500 K": 1.42, "600 K": 1.48}}, "dielectric_response": {"method": "Perturbation theory in r²SCAN+rVV10 by our DFT code, on a shifted 2×2×2 mesh, with the ions' part from the harmonic modes at Γ. One soft mode can dominate that part in a cell.", "known_error": "These weren't themselves checked against measurements. In 356 oxide cells both constants were a median 2% above those of a method in VASP, whose static constant erred by about 25% against measured oxides. That one was 1.6 to 1.8 times too high for five of nine films with much La or Zr, and only 0.4 to 0.6 of the four highest measured constants, those of Nb₂O₅, SrTa₂O₆, LaLuO₃ and a bismuth borate.", "electronic_dielectric_constant": 3.07, "static_dielectric_constant": 7.04, "mean_born_charges_e": {"Mg": 2.1, "N": -2.19, "O": -1.87, "Si": 3.25}}, "run_times": ["r²SCAN+rVV10 relaxation, perturbation theory with a field and Allen–Feldman sums in our DFT code (102 atoms): 371 s on 16 vCPUs (AMD EPYC)."]}